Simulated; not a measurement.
{"formula": "Au2CuAl", "space_group": "P4/mmm", "property": "optical response and colour of a metal", "method": {"name": "r²SCAN", "program": "dft", "known_error": "In our tests on 21 metals, its reflectance near 633 nm missed the measured one by 4 percentage points in the median, but by 19 to 28 in copper, TiN and AuAl₂, and in an earlier test by 38 in VN."}, "notes": ["The spectrum is that of independent particles, without local fields or spin–orbit coupling. The free electrons' damping isn't calculated, but taken as 0.1 eV. The transitions between bands are smeared by 0.1 eV, and their lifetimes, which would smooth peaks and dips, are left out.", "A reflectance is a flat surface's at normal incidence, and the colour is that of its mirror reflection in daylight. They and ε are means over polarisations. The film is free-standing and has that mean ε, and the sunlight is AM1.5G. The sphere is far smaller than the wavelength, and a value for a range is a mean over photon energy. The dip is the lowest clear local minimum from 390 to 750 nm, and its place is only rough.", "r²SCAN puts the filled d bands of Au and Cu too high, so any transitions from them begin too low, in a true metal by some tenths of an eV.", "The lowest plasmon is taken as the first energy at which ε₁ rises through zero with an ε₂ under 2, or under 5 if that zero is sharp."], "structure": {"cell": {"a": 4.274, "c": 3.327}, "sites": [["Au", "2e", 0, 0.5, 0.5], ["Cu", "1a", 0, 0, 0], ["Al", "1c", 0.5, 0.5, 0]], "relaxed_in": "r²SCAN", "starting_structure": "a calculated one from the Open Quantum Materials Database"}, "values": {"unscreened_plasma_energy_of_free_electrons_eV": 8.26, "least_unscreened_plasma_energy_over_polarisations_eV": 8.0, "polarisation_of_plasmon_and_onset": "none, as they are those of the mean ε", "lowest_plasmon_eV": null, "interband_onset_eV": null, "reflectance_percent": {"450 nm": 56, "550 nm": 56, "633 nm": 63, "650 nm": 66}, "permittivity_at_633_nm": {"ε1": -8.2, "ε2": 11}, "dip_in_reflectance": {"wavelength_nm": 480, "reflectance_percent": 53}, "interband_ε2": {"0.5 eV": 36, "0.75 eV": 18, "1 eV": 14, "1.25 eV": 12, "1.5 eV": 6.9, "2 eV": 10, "3 eV": 11, "5 eV": 5.0}, "plasmonic_quality_−ε1/ε2_at_633_nm": 0.77, "colour_CIELAB": {"L*": 80, "a*": 4, "b*": 1, "C*": 4}, "sunlight_absorbed_by_an_opaque_piece_percent": 25, "daylight_through_a_10_nm_film_percent": 33, "width_of_hyperbolic_range_eV": 0.0, "absorption_of_a_small_sphere_in_water_um2_per_um3": {"400 to 700 nm": 20, "700 to 1350 nm": 2.9}, "mean_interband_ε2_from_800_to_2500_nm": 15}, "ground_state": {"method": "r²SCAN", "program": "dft", "energy_above_hull_meV_per_atom": 23, "magnetic_order": "none"}, "notes_on_the_results": {"notes": ["The free electrons' plasma energy is 8.26 eV (8.4 across c and 8.0 along c). The mean ε₁ first rises through zero at 7.60 eV, but with an ε₂ of 3.7 that is too damped to count as a plasmon. With such a loss a zero counts only if its width is under a fifth of its energy, and this one's width is more than that energy. The mean ε has no plasmon up to 22 eV.", "Up to 8 eV, the mean ε₂ of the transitions between bands has a local peak of 13 at 2.7 eV. It is already over 1 at 0.3 eV, the lowest energy that is looked at, so no onset is given.", "The absorption of a small sphere of it in water has no strong, clear peak between 0.5 and 5 eV, but rises to 87 μm² per μm³ by 5 eV. The sphere's plasmon needs ε₁ near −3.5 and a small ε₂.", "From 7.28 eV to 8 eV, the highest that is looked at, ε₁ is negative for one polarisation and positive for another. But to count as hyperbolic it has to be larger in size than ε₂ in both, and no such range is 0.05 eV wide. Within that stretch it comes nearest at 7.72 eV, where ε is −0.12 + 3.8i across c and 0.35 + 3.5i along c.", "The remaining notes are on the crystal's structure and ground state.", "The crystal lies 23 meV per atom above another structure of this formula, one from the Materials Project in space group Fm-3m."]}, "run_times": {"this_property": ["r²SCAN single point with independent-particle optics (4 atoms, 882 k-points, 441-point k-mesh for the optics, 51 bands, k·p interpolation between the k-points): 33 s on 4 vCPUs (Intel Xeon)."]}}